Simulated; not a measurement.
{"formula": "Sc3O3(PO4)", "space_group": "R3m", "property": "lattice thermal conductivity", "of": {"temperature_K": 600}, "method": {"name": "the phonons' Boltzmann equation by relaxation times, with three-phonon and isotope scattering, and wave-like tunnelling between branches, on forces from r²SCAN", "program": "The DFT code and phono3py 4.13, with our own scripts for the force constants", "known_error": "In our tests near 300 K, some in PBEsol, crystals that were too anharmonic for this method or had imaginary modes came out at 0.3 to 4 times the measured value."}, "notes": ["The crystal is taken as perfectly ordered, and any mixing of its elements on one kind of site, as in a solid solution, would usually lower the conductivity, and greatly if their masses differ widely.", "An element's sites are numbered in the order in which the structure lists them.", "The remaining notes are on the crystal's structure and ground state.", "The gap in r²SCAN is typically 20 to 30% too narrow, by our tests."], "caution": "Some of these results are doubtful; see the notes after them.", "structure": {"cell": {"a": 8.317, "c": 7.214}, "sites": [["Sc", "9b", 0.1317, 0.8683, 0], ["P", "3a", 0, 0, 0.5974], ["O", "3a", 0, 0, 0.8158], ["O", "9b", 0.2079, 0.7921, 0.7694], ["O", "9b", 0.2321, 0.7679, 0.1987]], "relaxed_in": "r²SCAN", "starting_structure": "a calculated one from the Open Quantum Materials Database"}, "values": {"conductivity_W_per_m_K": null}, "ground_state": {"method": "r²SCAN", "program": "dft", "energy_above_hull_meV_per_atom": 79, "magnetic_order": "none"}, "notes_on_the_results": {"notes": ["The conductivity isn't settled, since the fitted force constants give imaginary phonons, among them one of 16i cm⁻¹ at Γ, moving the atoms mostly perpendicular to c, with 77% of its kinetic energy on O (66% on O3 and 11% on O2) and 23% on Sc, so the crystal may be unstable at 0 K in this method, though the error from the fit or the k-points can be as large in a soft mode.", "With the imaginary modes simply left out, phono3py gives 2.6 W/(m K) at 600 K, as a mean over directions, with principal values from 2.4 to 2.7. That is by relaxation times and tunnelling, and without four-phonon scattering. It may be far off, and counts as no value. In our test in DFT, five real crystals with modes of up to 110i cm⁻¹ came out at 0.3 to 1.9 times their measured conductivities.", "Its harmonic spectrum, by frozen waves, leaves it unsettled whether any mode is imaginary. The lowest came out at 10i cm⁻¹ at Γ."]}, "run_times": {"this_property": ["Drawing of randomly displaced supercells: 1 s on 4 vCPUs (AMD EPYC).", "r²SCAN single point, 42 runs: from 8 s (55 atoms, 2×2×2 k-mesh) to 13 s (55 atoms, 9 k-points) on 16 vCPUs (AMD EPYC), summing to 7.2 min.", "r²SCAN single point, 90 runs: from 11 s (33 atoms, 6 k-points) to 31 s (55 atoms, 6 k-points) on 4 vCPUs, summing to 29 min.", "r²SCAN DFPT permittivity and Born charges with their ground state (11 atoms, 80 k-points, further k-points of its own for the field's response): 10 s on 16 vCPUs (AMD EPYC).", "phono3py, harmonic phonons, after a fit of force constants to given forces (11 atoms, 1,029 q-points): 2.5 min on 16 vCPUs (AMD EPYC).", "phono3py, phonon Boltzmann transport by relaxation times with three-phonon scattering, after a fit of force constants to given forces (11 atoms, 1,029 q-points): 2.5 min on 16 vCPUs (AMD EPYC).", "Together these used 5.3 vCPU-hours."]}}